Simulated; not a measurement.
{"formula": "Ba2Pt6GeSb", "space_group": "R-3m", "property": "Mössbauer parameters", "of": {"nucleus": "121Sb"}, "method": {"name": "r²SCAN", "program": "dft", "known_error": "In our tests its isomer shifts missed 16 measured ones by 0.5 mm/s on average, and its quadrupole couplings missed 83 measured ones of various elements, three of them Sb's, by 10% in the median."}, "notes": ["The parameters are for atoms at rest. Velocities are for the γ ray of 37.13 keV. The coupling is eQVzz, for the ground level's tabulated quadrupole moment Q of −543 mb (Stone, IAEA, INDC(NDS)-0833, 2021).", "The isomer shift is against InSb, from the density at the nucleus by a straight line that is fitted to the measured shifts of 16 sites. In our tests that line put InSb itself at +0.47 mm/s, and not at zero. How well it ranks similar crystals hasn't been tested.", "Spin–orbit coupling is left out, which can move the gradients at and beside Pt and Sb. In our tests it moved some heavy elements' by next to nothing, and Bi's in Bi₂Se₃ by over half."], "structure": {"cell": {"a": 6.918, "c": 16.768}, "sites": [["Ba", "6c", 0, 0, 0.2845], ["Pt", "18h", 0.1312, 0.8688, 0.1152], ["Ge", "3a", 0, 0, 0], ["Sb", "3b", 0, 0, 0.5]], "relaxed_in": "r²SCAN", "starting_structure": "a calculated one from the Alexandria database"}, "values": {"sites": {"Sb": {"isomer_shift_mm_per_s": 3.58, "quadrupole_coupling_mm_per_s": -1.28, "Vzz_1e21_V_per_m2": 2.91, "asymmetry": 0, "Vzz_axis": "along c"}}}, "ground_state": {"method": "r²SCAN", "program": "dft", "energy_above_hull_meV_per_atom": 86, "magnetic_order": "none"}, "notes_on_the_results": {"notes": ["By Löwdin's projections, Sb's valence shell holds 1.43 s and 3.55 p electrons, of which the p orbital along the axis of Vzz holds 1.21 electrons, and the two across it 1.17 each on average. These counts move charge from anions to cations, so they compare only between sites with like neighbours, and to about 0.03 electron. In our tests an imbalance of under 0.2 electron followed the gradient poorly. In a few test crystals an s electron was worth about −19 mm/s of shift, and a p electron +1."]}, "run_times": {"this_property": ["r²SCAN single point with electric field gradients, 2 runs (10 atoms): 20 s (1,024 k-points) and 40 s (12×12×12 k-mesh) on 16 vCPUs (Intel Xeon).", "r²SCAN single point (10 atoms, 7×7×7 k-mesh): 53 s on 4 vCPUs (Intel Xeon).", "Together these used 20 vCPU-minutes."]}}